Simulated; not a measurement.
{"formula": "BaV2O6", "space_group": "C2/m", "property": "large polarons", "method": {"name": "r²SCAN, by Fröhlich's model and Feynman's solution of it, from the band masses, the Born charges and the vibrations at Γ", "program": "dft", "known_error": "In our tests on six simple semiconductors and halides, the electrons' coupling lay within 20% of the value that follows from measurements in five (listed by Devreese, arXiv:cond-mat/0004497) and was half of it in CuCl (whose measured phonon we took from memory), and holes, edges of d or f bands and compounds of Pb, Bi or Po weren't tested."}, "notes": ["Masses are in electron masses, at the polar phonons' energy from each band edge, and α is the Fröhlich coupling. The model leaves out short-range forces, which can trap a carrier whatever its α.", "Here k is in the reciprocal vectors of the cell that is given.", "The remaining notes are on the crystal's structure and ground state.", "In our tests on thirteen oxides of pentavalent V, the gap in r²SCAN was from 13% narrower than the measured one to 30% wider, and more often wider."], "caution": "Some of these results are doubtful; see the notes after them.", "values": {"electron_frohlich_coupling": null, "electron_polaron_binding_meV": null, "electron_polaron_mass_m_e": null, "hole_frohlich_coupling": null, "hole_polaron_binding_meV": null, "hole_polaron_mass_m_e": null, "mean_longitudinal_polar_phonon_meV": 53}, "structure": {"cell": {"a": 11.027, "b": 3.754, "c": 7.477, "beta": 102.52}, "sites": [["Ba", "2a", 0, 0, 0], ["V", "4i", 0.2341, 0, 0.6564], ["O", "4i", 0.0984, 0, 0.7062], ["O", "4i", 0.2485, 0, 0.4015], ["O", "4i", 0.3436, 0, 0.8507]], "relaxed_in": "r²SCAN", "starting_structure": "a guess, made by putting other elements into another crystal's structure, and relaxing or resizing it with learned potentials"}, "ground_state": {"method": "r²SCAN", "program": "dft", "energy_above_hull_meV_per_atom": 72, "magnetic_order": "none"}, "notes_on_the_results": {"notes": ["ε∞ is 3.55 and ε₀ is 14.0, and 1/ε∞ − 1/ε₀, as a mean over directions, is 0.205. The longitudinal polar modes that screen most lie between 19 and 123 meV. One mean stands for them only roughly.", "Electrons, at the zone-boundary point k = (0.5, 0.5, 0): the conductivity mass is 9.6, and α uses ⟨√m⟩² = 16. Summed over the polar modes, α is 14.10, and with a mean phonon of 51 meV the length √(ħ/2mω) is 2.2 Å. The polaron is bound by 1230 meV, and its mass is 5500. By direction and band, the masses run from about 7.6 to 38 or more, so one mass stands for them only roughly. The polaron's binding and mass are unsure, since so strongly coupled a carrier may well trap itself and hop, which a large polaron's model doesn't describe. None of these numbers for the electrons counts as a value, since in r²SCAN another valley at the zone-boundary point k = (0.5, 0.5, −0.5), or a flat stretch of the band, lies within 0.05 eV of their edge, and the model leaves that out.", "Holes, at the zone-boundary point k = (0.5, 0.5, −0.5): the conductivity mass is 6.3, and α uses ⟨√m⟩² = 11. Summed over the polar modes, α is 11.44, and with a mean phonon of 53 meV the length √(ħ/2mω) is 2.6 Å. The polaron is bound by 889 meV, and its mass is 5700. With the band's anisotropy, the coupling is taken to add to the polaron's mass as α = 15.46 would in a round band. By direction and band, the masses run from about 3.6 to 94 or more, so one mass stands for them only roughly. The polaron's binding and mass are unsure, since so strongly coupled a carrier may well trap itself and hop, which a large polaron's model doesn't describe. None of these numbers for the holes counts as a value, since in r²SCAN another valley at a point near k = (0.18, 0.27, −0.14), or a flat stretch of the band, lies within 0.05 eV of their edge, and the model leaves that out.", "The remaining notes are on the crystal's structure and ground state.", "The crystal lies 72 meV per atom above another structure of this formula, one from the Materials Project in space group C222."]}, "run_times": {"this_property": ["r²SCAN DFPT Γ-point phonons, permittivity and Born charges with their ground state (9 atoms, 60 k-points, further k-points of its own for the field's response): 16 s on 16 vCPUs (AMD EPYC).", "r²SCAN single point with band energies, 2 runs (9 atoms, 60 k-points, bands at 189 k-points): 11 to 13 s each on 16 vCPUs (Intel Xeon).", "r²SCAN single point with band energies, 6 runs (9 atoms, 60 k-points): from 8 s to 13 s (both of those: bands at 27 k-points) on 4 vCPUs (Intel Xeon), summing to 64 s.", "Together these used 15 vCPU-minutes."]}}